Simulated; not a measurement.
{"formula": "YRhPt2", "space_group": "P4/mmm", "property": "electric field gradients and quadrupole couplings", "method": {"name": "r²SCAN", "program": "dft", "known_error": "These runs use's own PAW data, which differ from the ground state's."}, "notes": ["The gradients are for atoms at rest. Vzz is the tensor's principal value of largest size.", "Spin–orbit coupling is left out, which can move the gradients at and beside Pt. In our tests it moved some heavy elements' by next to nothing, and Bi's in Bi₂Se₃ by over half.", "We haven't compared a gradient at Pt with measurement, so the known error doesn't cover it."], "caution": "Some of these results are doubtful; see the notes after them.", "structure": {"cell": {"a": 4.037, "c": 4.129}, "sites": [["Y", "1a", 0, 0, 0], ["Rh", "1c", 0.5, 0.5, 0], ["Pt", "2e", 0, 0.5, 0.5]], "relaxed_in": "r²SCAN", "starting_structure": "a calculated one from the Alexandria database"}, "values": {"sites": {"Y": {"Vzz_1e21_V_per_m2": -1.2, "asymmetry": 0.0}, "Rh": {"Vzz_1e21_V_per_m2": -3.33, "asymmetry": 0.0}, "Pt": {"Vzz_1e21_V_per_m2": -11.6, "asymmetry": 0.21, "Vzz_axis": "at right angles to c"}}}, "ground_state": {"method": "r²SCAN", "program": "dft", "energy_above_hull_meV_per_atom": 29, "magnetic_order": "none"}, "notes_on_the_results": {"notes": ["By Löwdin's projections in the DFT code, Pt's d orbitals hold 8.96 electrons, and dxy + dx²−y² − (dxz + dyz)/2 − dz² is +0.07, with z along the axis of Vzz. These counts move charge from anions to cations, so they compare only between sites with like neighbours, and to about 0.03 electron. A positive imbalance makes Vzz more positive, but uneven p orbitals, which aren't counted, often outweigh it.", "The gradient at Pt is what is left of large parts that cancel.", "At Y and Rh, a coarser mesh of k-points may change the gradient by up to a quarter, or by 0.04 × 10²¹ V/m² where it is small."]}, "run_times": {"this_property": ["r²SCAN single point with electric field gradients (4 atoms, 14,994 k-points): 72 s on 4 vCPUs (Intel Xeon).", "r²SCAN single point with electric field gradients on a coarser k-mesh as a check (4 atoms, 5,780 k-points): 50 s on 4 vCPUs (Intel Xeon).", "r²SCAN single point (4 atoms, 3,136 k-points): 22 s on 4 vCPUs (AMD EPYC).", "Together these used 9.6 vCPU-minutes."]}}